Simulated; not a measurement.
{"formula": "Fe3Co5", "space_group": "Imm2", "property": "magnetocrystalline anisotropy and orbital moments", "method": {"name": "r²SCAN with spin–orbit coupling, in the projected form, by second variation, summed by tetrahedra", "program": "dft", "known_error": "On 20 ferromagnetic metals in our tests, given their measured structures and orders, it had the measured easy direction for 16 and the anisotropy constant within a factor of two for 10, but another order can reverse its sign. r²SCAN has no unique form for spins that can tilt. On 60 random magnets with small cells, in the DFT code but with smearing, older PAW data and coarser k-meshes, the spin–orbit part in its multicollinear form, which we trust less, differed from the projected form's by a median of 21%, and had the other sign for 6. In the projected form, second variation came within 10% of self-consistent runs for 56 of the 58 of those that had both."}, "notes": ["The anisotropy is for 0 K, and includes the dipolar energy. We haven't tested the orbital moments against measurements.", "An element's sites are numbered as they come in the structure.", "The remaining notes are on the crystal's structure and ground state.", "r²SCAN puts the magnetic metals Cr, Fe and Co too low in energy beside many of their compounds, so one that has been made can seem unstable, most of all where that element is among its competing phases.", "r²SCAN can give a metal moments that are too large, or that the real one lacks, and can choose the wrong order."], "caution": "Some of these results are doubtful; see the notes after them.", "values": {"anisotropy_constant_MJ_per_m3": 0.013, "anisotropy_energy_meV_per_magnetic_atom": 0.0009, "easy_axis": "a", "hard_axis": "c", "direction_is_clear_of_the_k_point_error": false, "spin_magnetisation_T": 2.34, "orbital_moments_μB": {"spins along a": {"Fe1": 0.056, "Fe2": 0.054, "Fe3": 0.052, "Co1": 0.074, "Co2": 0.066, "Co3": 0.082, "Co4": 0.072, "Co5": 0.068}, "spins along b": {"Fe1": 0.058, "Fe2": 0.055, "Fe3": 0.053, "Co1": 0.07, "Co2": 0.066, "Co3": 0.081, "Co4": 0.073, "Co5": 0.066}}}, "structure": {"cell": {"a": 2.818, "b": 4, "c": 16.024}, "sites": [["Fe", "2a", 0, 0, 0], ["Fe", "2a", 0, 0, 0.2495], ["Fe", "2b", 0, 0.5, 0.373], ["Co", "2a", 0, 0, 0.5003], ["Co", "2a", 0, 0, 0.7485], ["Co", "2b", 0, 0.5, 0.1233], ["Co", "2b", 0, 0.5, 0.625], ["Co", "2b", 0, 0.5, 0.8743]], "relaxed_in": "r²SCAN", "starting_structure": "a calculated one from the Alexandria database"}, "ground_state": {"method": "r²SCAN", "program": "dft", "energy_above_hull_meV_per_atom": 36, "magnetic_order": "ferromagnetic"}, "notes_on_the_results": {"notes": ["Spin–orbit coupling is added to the collinear state by second variation. In r²SCAN the spin moments within atomic spheres are Fe1 2.96, Fe2 3.04, Fe3 2.97, Co1 2.04, Co2 1.97, Co3 2.10, Co4 2.02, Co5 1.98 μB. The magnetic atoms are taken to be those of Fe1, Fe2, Fe3, Co1, Co2, Co3, Co4 and Co5.", "The easiest direction comes out as a. Spins along b cost 0.0009 meV per magnetic atom more, and along c, the hardest, 0.0269. The barrier between the first two is K = 0.0130 MJ/m³, to within about 0.0154 from the k-points and how they are summed. K is too near its error, so which direction is easier isn't settled.", "In meV per magnetic atom, the energy along b less that along a is made of −0.0002 from spin–orbit coupling in second variation with smearing, −0.0004 from removing the smearing and +0.0015 from the dipolar fields between the atoms (without a sample's shape). Half the change in each element's spin–orbit energy is Fe −0.0125, Co +0.0120. That splits what two elements cause together equally between them, and would add up to the first part if second order were exact. The shares leave out what removing the smearing adds, so they are at best a rough guide to which element causes the anisotropy.", "Orbital moments are means over a site's atoms, projected on orthogonalised (Löwdin) atomic orbitals, in second variation, and positive where parallel to the atom's spin.", "The anisotropy field 2|K|/M would be 0.0140 T and the hardness 0.05, but no field, magnetic hardness or energy product is given as a value, since K's sign isn't settled.", "The elements' parts nearly cancel, so second variation may be far off a self-consistent result.", "The dipolar part is summed over the spin density of the run without spin–orbit coupling. It leaves out each atom's field on itself, taking an atom to be all the points that lie nearest to it. With touching spheres as the atoms, it would be +0.0014 meV per magnetic atom, in place of +0.0015.", "In its projected form, r²SCAN sees the spin density only along the direction that is being tested, so a tilt of the spins away from that direction has no exchange field.", "The finest k-mesh has 4,096 points. The directions' energies are summed on it by tetrahedra, which have no smearing but converge more slowly with the k-mesh. The density, the spin and orbital moments and the elements' shares have a Gaussian smearing of 0.1 eV. The PAW data and the cutoff, of 561 eV, are the defaults of the DFT code.", "The remaining notes are on the crystal's structure and ground state.", "Another structure of this formula, one from Alexandria in space group Cmmm, lies 21 meV per atom below the crystal."]}, "run_times": {"this_property": ["r²SCAN single point (8 atoms, 512 k-points, spin-polarised): 37 s on 4 vCPUs (Intel Xeon).", "NumPy and SciPy, dipolar sum over the spin density: 3 s on 4 vCPUs (Intel Xeon).", "r²SCAN single point with force-theorem magnetic anisotropy, continued from the converged state, 2 runs (8 atoms, 512 k-points, spin-polarised): 85 s and 5.1 min (4,096-point k-mesh for the non-self-consistent bands) on 4 vCPUs (Intel Xeon).", "Together these used 29 vCPU-minutes."]}}